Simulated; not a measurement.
{"formula": "CaMn2P2", "space_group": "I4/mmm", "property": "surface energy and band edges", "of": {"face": "(1 0 1)", "termination": "P, with Mn at 0.43 Å beneath it as cut"}, "method": {"name": "r²SCAN on a slab, with HSE06 for the band edges that are marked so", "program": "dft", "known_error": "Magnets with a gap are untested, and on ten faces of other crystals ionisation energies were on average 0.8 eV too low in r²SCAN and 0.4 eV off in HSE06, and up to 1.7 and 1.1 too low."}, "notes": ["The slab was started in the crystal's magnetic order, and no other was tried at the face.", "The band edges are the crystal's own, and leave out the face's states in the gap.", "The moments are sizes, for each element's outermost atoms, however deep those lie. Each is within a sphere whose radius is about 0.4 of its atom's shortest bond, so a change in that bond at the face changes the value by that alone.", "The slab's atoms weren't shaken in DFT, so any distortion that orders the orbitals at the face may have been missed. In our tests with a U on six faces whose ions have a choice of orbitals, shaking lowered two surface energies, by 12 and 23%.", "The slab is bare and stoichiometric. A learned potential (PET-OMat) chose its cut and starting positions, from which r²SCAN relaxed it, with its middle held. A reconstruction may have been missed.", "The remaining notes are on the crystal's structure and ground state.", "r²SCAN can choose the wrong magnetic order, or give one to a crystal that really has none."], "caution": "Some of these results are doubtful; see the notes after them.", "structure": {"cell": {"a": 3.898, "c": 12.03}, "sites": [["Ca", "2a", 0, 0, 0], ["Mn", "4d", 0, 0.5, 0.25], ["P", "4e", 0, 0, 0.3664]], "relaxed_in": "r²SCAN", "starting_structure": "a calculated one from the Open Quantum Materials Database", "slab": {"atoms": 30, "thickness_A": 22.3, "surface_cell": {"a": 3.9, "b": 6.62, "gamma": 107.1}}}, "values": {"surface_energy_J_per_m2": 0.89, "ionisation_energy_eV": 4.67, "electron_affinity_eV": 4.48, "ionisation_energy_hse06_eV": 5.18, "electron_affinity_hse06_eV": 4.41, "filled_surface_states_above_valence_top_eV": 0.22, "tensile_surface_stress_averaged_over_directions_N_per_m": 0.3, "outer_atoms_move_out_from_slab_middle_A": {"P": 0.05}, "moment_within_spheres_of_topmost_atoms_μB": {"Mn": 3.85}, "their_moment_within_spheres_in_the_crystal_μB": {"Mn": 3.52}}, "ground_state": {"method": "r²SCAN", "program": "dft", "energy_above_hull_meV_per_atom": 68, "magnetic_order": "antiferromagnetic"}, "notes_on_the_results": {"notes": ["Relaxing moves Mn atoms by up to 1.2 Å, so the values are of a face that has rearranged, and may no longer end as it was cut.", "The cut breaks 16.2 Ca–P (3.19 Å) and 8.1 Mn–P (2.40 Å) bonds per nm², besides 8.1 Mn–Mn (2.76 Å) contacts, for the two new faces together.", "The remaining notes are on the crystal's structure and ground state.", "The crystal lies 68 meV per atom above another structure of this formula, one from the Materials Project in space group P-3m1.", "Calculated moments can open a gap as narrow as this crystal's in one that is really a metal, as r²SCAN's do in TaSe₂, though a real gap may also be wider."]}, "run_times": {"this_property": ["The learned potential PET-OMat, first guess at the structure, which DFT may not use (5 atoms): 9 s on 4 vCPUs (AMD EPYC).", "The learned potential PET-OMat, screening and relaxations of candidate slabs, 3 runs (at most 96 atoms): from 33 s (1 face) to 2.6 min (13 faces) on 16 vCPUs, summing to 3.8 min.", "r²SCAN relaxation in a fixed cell, 6 runs (spin-polarised, cell with vacuum): from 48 s (30 atoms, 18 k-points, 3 steps) to 2.1 min (30 atoms, 36 k-points, 5 steps) on 16 vCPUs (Intel Xeon), summing to 7.3 min.", "r²SCAN single point, 6 runs (spin-polarised, cell with vacuum): from 37 s (20 atoms, 64 k-points) to 1.9 min (30 atoms, 32 k-points) on 16 vCPUs (Intel Xeon), summing to 7.6 min.", "r²SCAN single point, 6 runs (spin-polarised): from 22 s (10 atoms, 6×6×6 k-mesh) to 50 s (5 atoms, 416 k-points) on 4 vCPUs (Intel Xeon), summing to 3.6 min.", "r²SCAN single point with band energies, 3 runs (spin-polarised, cell with vacuum): from 2.7 min (40 atoms, 36 k-points, bands at 28 k-points) to 3.9 min (30 atoms, 32 k-points, bands at 32 k-points) on 16 vCPUs (Intel Xeon), summing to 9.4 min.", "r²SCAN single point with band energies, 2 runs (5 atoms, bands at 1 k-point, spin-polarised): 5 s (72 k-points) and 7 s (243 k-points) on 4 vCPUs (Intel Xeon).", "HSE06 single point with band energies (5 atoms, 72 k-points, bands at 5 k-points, spin-polarised): 35 s on 16 vCPUs (Intel Xeon).", "HSE06 single point (5 atoms, 72 k-points, spin-polarised): 21 s on 16 vCPUs (AMD EPYC).", "HSE06 single point, 3 runs (spin-polarised, cell with vacuum): from 90 s (20 atoms, 10 k-points) to 3.9 min (30 atoms, 9 k-points) on 16 vCPUs (Intel Xeon), summing to 6.9 min.", "Together these used 9.8 vCPU-hours.", "These runs were for 3 cuts of its faces together."]}}